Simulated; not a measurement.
{"formula": "Nb2F13", "space_group": "P-1", "property": "band gap and magnetic moments under pressure", "method": {"name": "r²SCAN+rVV10, from cells of slightly less and more volume with the shape and atoms relaxed, at 0 K", "program": "dft", "known_error": "In our tests of r²SCAN on nine mostly stiff crystals without moments, the gap's dE/d ln V was on average 1.0 eV from the measured one and its dE/dP 7 meV per GPa, though a soft crystal's error per GPa can be many times that, and those tests say nothing of a magnet's slopes."}, "notes": ["Its molecules, chains or layers are only weakly bound to one another, so the modulus, and any slope per GPa, is rough.", "The remaining notes are on the crystal's structure and ground state.", "Where the moments lie on non-metals, the gap in r²SCAN+rVV10 can be far narrower than a hybrid functional's.", "r²SCAN+rVV10 can choose the wrong magnetic order, or give one to a crystal that really has none."], "caution": "The crystal's structure or ground state is in some doubt; see the notes after the results.", "values": {"gap_slope_with_pressure_meV_per_GPa": -151, "gap_slope_with_log_volume_eV": 1.91, "least_direct_gap_slope_with_log_volume_eV": 1.84, "log_moment_slope_with_log_volume": 0.03, "hydrostatic_bulk_modulus_GPa": 12.6}, "structure": {"cell": {"a": 5.034, "b": 6.056, "c": 7.068, "alpha": 71.86, "beta": 86.47, "gamma": 79.97}, "sites": [["Nb", "2i", 0.1687, 0.8691, 0.3295], ["F", "1a", 0, 0, 0], ["F", "2i", 0.0395, 0.6239, 0.2887], ["F", "2i", 0.0642, 0.1981, 0.1793], ["F", "2i", 0.1904, 0.0852, 0.5212], ["F", "2i", 0.3445, 0.6729, 0.5556], ["F", "2i", 0.3798, 0.568, 0.9552], ["F", "2i", 0.4896, 0.8694, 0.1917]], "relaxed_in": "r²SCAN+rVV10", "starting_structure": "a calculated one from the Alexandria database"}, "ground_state": {"method": "r²SCAN+rVV10", "program": "dft", "energy_above_hull_meV_per_atom": 81, "band_gap_eV": 1.23, "magnetic_order": "ferromagnetic", "kind_of_order_is_decided_in_this_method": false}, "notes_on_the_results": {"notes": ["With 2% less and more volume (steps of 0.02 in ln V), and the shape and atoms relaxed, in the same magnetic order, the pressure changes by +0.28 and −0.22 GPa, which is a bulk modulus of 12.6 GPa. Each 1% of volume changes a by 0.33%, b by 0.15% and c by 0.35%, and the angles too.", "The r²SCAN+rVV10 gap changes by −42 meV when squeezed and by +34 meV when stretched, so dE/d ln V is 1.91 eV and dE/dP is −151.5 meV per GPa.", "The least direct gap changes by −41 meV when squeezed and by +33 meV when stretched, so its dE/d ln V is 1.84 eV and its dE/dP is −146.3 meV per GPa.", "The integral of the spin density's size, which is 0.08 μB per atom, changes by −0.07% when squeezed and by +0.05% when stretched, so d ln m/d ln V is 0.03. The net moment doesn't change.", "The remaining notes are on the crystal's structure and ground state.", "The magnetic order is undecided, since the lowest states are too close to rank with confidence."]}, "run_times": {"this_property": ["r²SCAN+rVV10 relaxation in a fixed cell, 11 runs (15 atoms, 210 k-points, spin-polarised): from 34 s (1 step) to 2.3 min (10 steps) on 16 vCPUs (Intel Xeon), summing to 17 min.", "r²SCAN+rVV10 single point with band energies, 3 runs (15 atoms, 210 k-points, spin-polarised): from 22 s (bands at 96 k-points) to 33 s (bands at 81 k-points) on 16 vCPUs (Intel Xeon), summing to 88 s.", "Together these used 5.0 vCPU-hours."]}}